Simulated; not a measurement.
{"formula": "Ba2OSe", "space_group": "I-42d", "property": "band gap", "method": {"name": "HSE06, without phonons or spin–orbit coupling, but for the values that name the coupling", "program": "dft", "known_error": "In our tests on 150 semiconductors to which it gave 1 to 4 eV, HSE06 missed the measured gap by 0.3 eV on average, and was up to about 1 eV too narrow in ionic ones."}, "notes": ["In our tests on 16 gaps under 4 eV, HSE06 with the coupling was 0.2 eV narrower than measured on average, and it can be 1 eV narrower in an ionic crystal.", "Coordinates of k are in the reciprocal axes of the conventional cell."], "caution": "The crystal's structure or ground state is in some doubt; see the notes after the results.", "values": {"band_gap_eV": 3.39, "gap_type": "indirect", "valence_top_at": "zone-boundary point k = (0.5, 0, 0.5)", "conduction_bottom_at": "Γ", "least_direct_gap_eV": 3.49, "least_direct_gap_at": "Γ", "band_gap_with_spin_orbit_eV": 3.3}, "structure": {"cell": {"a": 7.501, "c": 8.413}, "sites": [["Ba", "8d", 0.1775, 0.25, 0.125], ["O", "4a", 0, 0, 0], ["Se", "4b", 0, 0, 0.5]], "relaxed_in": "r²SCAN+rVV10", "starting_structure": "a calculated one from the Alexandria database"}, "ground_state": {"method": "r²SCAN+rVV10", "program": "dft", "energy_above_hull_meV_per_atom": 123, "band_gap_eV": 2.9, "magnetic_order": "none"}, "notes_on_the_results": {"notes": ["The gap with spin–orbit coupling is HSE06's, less the 0.09 eV that the coupling takes from the gap in r²SCAN on this structure.", "The remaining notes are on the crystal's structure and ground state.", "Another structure of this formula, one built by analogy with a form of Ba₂OTe, in space group P4/nmm, lies 95 meV per atom below the crystal."]}, "run_times": {"this_property": ["HSE06 single point with band energies (8 atoms, 45 k-points, bands at 5 k-points): 33 s on 16 vCPUs (Intel Xeon).", "r²SCAN single point, 2 runs (8 atoms): 9 s (45 k-points) and 16 s (192 k-points) on 4 vCPUs (Intel Xeon).", "r²SCAN single point with band energies, 2 runs (8 atoms, 45 k-points): 15 s (bands at 15 k-points) and 19 s (bands at 35 k-points) on 4 vCPUs (Intel Xeon).", "r²SCAN+SOC single point with band energies (8 atoms, 45 k-points, with a search for the band edges over many further k-points): 12 s on 16 vCPUs (AMD EPYC).", "Together these used 16 vCPU-minutes.", "Of these, the runs added for a study of the band edges with spin–orbit coupling (methods run: r²SCAN, r²SCAN+SOC) used 7.1 vCPU-minutes.", "A calculation may also rest on runs that weren't added for it."]}}